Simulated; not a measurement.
{"formula": "CsCd4Sb3", "space_group": "P4/mmm", "property": "Mössbauer parameters", "of": {"nucleus": "121Sb"}, "method": {"name": "r²SCAN+rVV10", "program": "dft", "known_error": "In our tests its isomer shifts missed 16 measured ones by 0.5 mm/s on average, and its quadrupole couplings missed 83 measured ones of various elements, three of them Sb's, by 10% in the median."}, "notes": ["The parameters are for atoms at rest. Velocities are for the γ ray of 37.13 keV. The coupling is eQVzz, for the ground level's tabulated quadrupole moment Q of −543 mb (Stone, IAEA, INDC(NDS)-0833, 2021). A site's number counts its element's sites in the structure's order.", "The isomer shift is against InSb, from the density at the nucleus by a straight line that is fitted to the measured shifts of 16 sites. In our tests that line put InSb itself at +0.47 mm/s, and not at zero. How well it ranks similar crystals hasn't been tested.", "Spin–orbit coupling is left out, which can move the gradients at and beside Sb. In our tests it moved some heavy elements' by next to nothing, and Bi's in Bi₂Se₃ by over half."], "caution": "Some of these results are doubtful; see the notes after them.", "structure": {"cell": {"a": 4.71, "c": 11.435}, "sites": [["Cs", "1a", 0, 0, 0], ["Cd", "4i", 0, 0.5, 0.3363], ["Sb", "1b", 0, 0, 0.5], ["Sb", "2h", 0.5, 0.5, 0.1929]], "relaxed_in": "r²SCAN+rVV10", "starting_structure": "a calculated one, made by putting other elements into a structure from the Materials Project or the Crystallography Open Database and relaxing it with the learned potential PET-OMat"}, "values": {"sites": {"Sb1": {"isomer_shift_mm_per_s": 0.42, "quadrupole_coupling_mm_per_s": -0.65, "Vzz_1e21_V_per_m2": 1.49, "asymmetry": 0, "Vzz_axis": "along c"}, "Sb2": {"isomer_shift_mm_per_s": -0.36, "quadrupole_coupling_mm_per_s": 0.19, "Vzz_1e21_V_per_m2": -0.43, "asymmetry": 0, "Vzz_axis": "along c"}}, "mean_isomer_shift_mm_per_s": -0.1}, "ground_state": {"method": "r²SCAN+rVV10", "program": "dft", "energy_above_hull_meV_per_atom": 1, "magnetic_order": "none"}, "notes_on_the_results": {"notes": ["At Sb2, a coarser mesh of k-points changes the quadrupole coupling by 0.02 mm/s.", "By Löwdin's projections, Sb1's valence shell holds 1.85 s and 4.70 p electrons, of which the p orbital along the axis of Vzz holds 1.56 electrons, and the two across it 1.57 each on average; Sb2's valence shell holds 1.78 s and 4.28 p electrons, of which the p orbital along the axis of Vzz holds 1.44 electrons, and the two across it 1.42 each on average. These counts move charge from anions to cations, so they compare only between sites with like neighbours, and to about 0.03 electron. In our tests an imbalance of under 0.2 electron followed the gradient poorly. In a few test crystals an s electron was worth about −19 mm/s of shift, and a p electron +1.", "The remaining notes are on the crystal's structure and ground state.", "The ground state's bands, in r²SCAN+rVV10, touch or overlap only slightly, and that functional can close a real gap.", "Spin–orbit coupling takes the ground state's density of states at the Fermi level from 0.07 to 0.04 per eV per atom."]}, "run_times": {"this_property": ["r²SCAN+rVV10 single point with electric field gradients, 2 runs (8 atoms): 12 s (726 k-points) and 20 s (1,568 k-points) on 16 vCPUs (Intel Xeon).", "r²SCAN+rVV10 single point (8 atoms, 384 k-points): 52 s on 4 vCPUs (Intel Xeon).", "Together these used 12 vCPU-minutes."]}}